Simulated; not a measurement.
{"formula": "Y2Cu4Ga3Si", "space_group": "P-4m2", "property": "Bader charges", "method": {"name": "r²SCAN, with Bader's analysis of the density", "program": "our DFT code", "known_error": "In our tests on over 100 crystals, our DFT code's and VASP's mean charges of an element differed by 0.01 e in the median, and by about 0.3 e at most, in perchlorates, where our DFT code's match a calculation with all the electrons."}, "notes": ["Sites are numbered by element in the order of the structure's list, and are given only where an element's atoms differ by 0.05 e or more.", "A Bader charge is not an oxidation state: in a salt it's usually smaller, and in an alloy it also counts how the atoms share the space.", "Our own script averages the atoms' charges, and gives any maximum of the density on a bond between two like atoms of a non-metal or metalloid to those atoms.", "Electrons between the atoms, as in an electride, count as an atom's unless the density has a maximum there."], "values": {"mean_charges_e": {"Y": 1.72, "Cu": -0.58, "Ga": -0.27, "Si": -0.33}, "charges_of_unlike_sites_e": {"Cu1": -0.45, "Cu2": -0.44, "Cu3": -0.71, "Ga1": -0.03, "Ga2": -0.39}, "mean_basin_volumes_Å3": {"Y": 15.7, "Cu": 16.0, "Ga": 17.2, "Si": 17.9}}, "structure": {"cell": {"a": 4.057, "c": 10.018}, "sites": [["Y", "2g", 0, 0.5, 0.2503], ["Cu", "1a", 0, 0, 0], ["Cu", "1b", 0.5, 0.5, 0], ["Cu", "2g", 0, 0.5, 0.6293], ["Ga", "1c", 0.5, 0.5, 0.5], ["Ga", "2g", 0, 0.5, 0.8679], ["Si", "1d", 0, 0, 0.5]], "relaxed_in": "r²SCAN", "starting_structure": "a calculated one from the Alexandria database"}, "ground_state": {"method": "r²SCAN", "program": "our DFT code", "energy_above_hull_meV_per_atom": 44, "magnetic_order": "none"}, "run_times": {"this_property": ["Our DFT code, r²SCAN single point with Bader charges (10 atoms, 576 k-points): 50 s on 4 vCPUs (AMD EPYC)."]}}